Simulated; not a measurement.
{"formula": "Ba2MgMo4O10(SeO3)4", "space_group": "P1", "property": "electric field gradients and quadrupole couplings", "method": {"name": "r²SCAN+U (U = 2.7 eV on Mo)", "program": "dft", "known_error": "In our tests on 74 crystals, none a known magnet or with a U, 83 quadrupole couplings lay typically 10% from the measured ones, but small ones can be far off, and in four salts with nearly degenerate d orbitals Fe's Mössbauer splittings were mostly 1.6 to 3 times too large."}, "notes": ["The gradients are for atoms at rest. Vzz is the tensor's principal value of largest size. A coupling is the size of eQVzz/h, for the isotope's tabulated quadrupole moment Q (Stone, IAEA, INDC(NDS)-0833, 2021). A site's number counts its element's sites in the structure's order.", "The gradients are those of the magnetic state, whose order, uneven filling of the orbitals or slight distortion can give a site a gradient or an asymmetry that the structure's symmetry forbids. Where it makes a site's atoms differ, the largest is given. An NQR line leaves out the hyperfine field of that order, which would split it.", "The remaining notes are on the crystal's structure and ground state.", "The gap in r²SCAN+U may be too narrow, but a U on Mo or W can also open a gap in a crystal that is really a metal.", "r²SCAN+U can choose the wrong magnetic order, or give one to a crystal that really has none.", "A U can give moments to a compound with one d electron that really has none, as it does the metal SrVO₃, and VO₂, whose ions really pair."], "caution": "Some of these results are doubtful; see the notes after them.", "structure": {"cell": {"a": 7.584, "b": 8.06, "c": 9.095, "alpha": 115.76, "beta": 91.69, "gamma": 91.23}, "sites": [["Ba", "1a", 0, 0, 0], ["Ba", "1a", 0.4867, 0.5164, 0.0462], ["Mg", "1a", 0.9116, 0.0634, 0.3701], ["Mo", "1a", 0.4595, 0.1164, 0.2662], ["Mo", "1a", 0.4675, 0.8885, 0.8271], ["Mo", "1a", 0.9633, 0.4264, 0.8384], ["Mo", "1a", 0.9726, 0.6508, 0.2564], ["Se", "1a", 0.1254, 0.4026, 0.4725], ["Se", "1a", 0.1357, 0.0264, 0.6439], ["Se", "1a", 0.6091, 0.1462, 0.6259], ["Se", "1a", 0.6147, 0.5708, 0.4628], ["O", "1a", 0, 0.8939, 0.4749], ["O", "1a", 0.157, 0.1884, 0.3122], ["O", "1a", 0.1862, 0.4091, 0.8707], ["O", "1a", 0.187, 0.5922, 0.2245], ["O", "1a", 0.1917, 0.8844, 0.7296], ["O", "1a", 0.3845, 0.8947, 0.2123], ["O", "1a", 0.405, 0.0758, 0.0247], ["O", "1a", 0.4056, 0.6986, 0.8556], ["O", "1a", 0.4563, 0.2043, 0.5155], ["O", "1a", 0.4809, 0.1268, 0.7666], ["O", "1a", 0.4625, 0.4122, 0.3271], ["O", "1a", 0.4806, 0.7496, 0.5688], ["O", "1a", 0.6983, 0.3601, 0.7485], ["O", "1a", 0.6932, 0.8973, 0.8502], ["O", "1a", 0.6995, 0.6499, 0.3311], ["O", "1a", 0.7005, 0.1255, 0.2718], ["O", "1a", 0.8771, 0.4536, 0.0358], ["O", "1a", 0.9175, 0.822, 0.1805], ["O", "1a", 0.9548, 0.6368, 0.8349], ["O", "1a", 0.9649, 0.4761, 0.3882], ["O", "1a", 0.9619, 0.1289, 0.7637], ["O", "1a", 0.9925, 0.3019, 0.5702]], "relaxed_in": "r²SCAN+U (U = 2.7 eV on Mo)", "starting_structure": "a calculated one from the Materials Project"}, "values": {"sites": {"Ba1": {"Vzz_1e21_V_per_m2": 12.6, "asymmetry": 0.58, "isotope": "137Ba", "quadrupole_coupling_size_MHz": 71.9, "highest_NQR_line_MHz": 37.9}, "Ba2": {"Vzz_1e21_V_per_m2": 11.7, "asymmetry": 0.76, "isotope": "137Ba", "quadrupole_coupling_size_MHz": 66.7, "highest_NQR_line_MHz": 36.5}, "Mg": {"Vzz_1e21_V_per_m2": 3.53, "asymmetry": 0.35, "Vzz_axis": "at 82° to its shortest bond (to O)", "isotope": "25Mg", "quadrupole_coupling_size_MHz": 17.0, "highest_NQR_line_MHz": 4.98}, "Mo1": {"Vzz_1e21_V_per_m2": 4.07, "asymmetry": 0.45, "isotope": "95Mo", "quadrupole_coupling_size_MHz": 2.17, "highest_NQR_line_MHz": 0.626}, "Mo2": {"Vzz_1e21_V_per_m2": 6.06, "asymmetry": 0.93, "isotope": "95Mo", "quadrupole_coupling_size_MHz": 3.22, "highest_NQR_line_MHz": 0.863}, "Mo3": {"Vzz_1e21_V_per_m2": 12.3, "asymmetry": 0.61, "isotope": "95Mo", "quadrupole_coupling_size_MHz": 6.54, "highest_NQR_line_MHz": 1.84}, "Mo4": {"Vzz_1e21_V_per_m2": -5.77, "asymmetry": 0.6, "isotope": "95Mo", "quadrupole_coupling_size_MHz": 3.07, "highest_NQR_line_MHz": 0.868}, "Se1": {"Vzz_1e21_V_per_m2": -35.9, "asymmetry": 0.23}, "Se2": {"Vzz_1e21_V_per_m2": -35.4, "asymmetry": 0.13}, "Se3": {"Vzz_1e21_V_per_m2": -33.8, "asymmetry": 0.09}, "Se4": {"Vzz_1e21_V_per_m2": -33.3, "asymmetry": 0.07}, "O1": {"Vzz_1e21_V_per_m2": 13.6, "asymmetry": 0.44, "isotope": "17O", "quadrupole_coupling_size_MHz": 8.39, "highest_NQR_line_MHz": 2.43}, "O2": {"Vzz_1e21_V_per_m2": 13.3, "asymmetry": 0.48, "isotope": "17O", "quadrupole_coupling_size_MHz": 8.21, "highest_NQR_line_MHz": 2.37}, "O3": {"Vzz_1e21_V_per_m2": 4.55, "asymmetry": 0.47, "isotope": "17O", "quadrupole_coupling_size_MHz": 2.82, "highest_NQR_line_MHz": 0.812}, "O4": {"Vzz_1e21_V_per_m2": 3.33, "asymmetry": 0.78, "isotope": "17O", "quadrupole_coupling_size_MHz": 2.06, "highest_NQR_line_MHz": 0.566}, "O5": {"Vzz_1e21_V_per_m2": 13.2, "asymmetry": 0.13, "isotope": "17O", "quadrupole_coupling_size_MHz": 8.2, "highest_NQR_line_MHz": 2.45}, "O6": {"Vzz_1e21_V_per_m2": -2.6, "asymmetry": 0.65, "isotope": "17O", "quadrupole_coupling_size_MHz": 1.61, "highest_NQR_line_MHz": 0.451}, "O7": {"Vzz_1e21_V_per_m2": 4.94, "asymmetry": 0.36, "isotope": "17O", "quadrupole_coupling_size_MHz": 3.06, "highest_NQR_line_MHz": 0.896}, "O8": {"Vzz_1e21_V_per_m2": 3.47, "asymmetry": 0.32, "isotope": "17O", "quadrupole_coupling_size_MHz": 2.15, "highest_NQR_line_MHz": 0.632}, "O9": {"Vzz_1e21_V_per_m2": 13.6, "asymmetry": 0.26, "isotope": "17O", "quadrupole_coupling_size_MHz": 8.42, "highest_NQR_line_MHz": 2.49}, "O10": {"Vzz_1e21_V_per_m2": 14.7, "asymmetry": 0.18, "isotope": "17O", "quadrupole_coupling_size_MHz": 9.11, "highest_NQR_line_MHz": 2.72}, "O11": {"Vzz_1e21_V_per_m2": 14.2, "asymmetry": 0.09, "isotope": "17O", "quadrupole_coupling_size_MHz": 8.78, "highest_NQR_line_MHz": 2.63}, "O12": {"Vzz_1e21_V_per_m2": 14.1, "asymmetry": 0.21, "isotope": "17O", "quadrupole_coupling_size_MHz": 8.71, "highest_NQR_line_MHz": 2.59}, "O13": {"Vzz_1e21_V_per_m2": 13.4, "asymmetry": 0.32, "isotope": "17O", "quadrupole_coupling_size_MHz": 8.29, "highest_NQR_line_MHz": 2.44}, "O14": {"Vzz_1e21_V_per_m2": 3.13, "asymmetry": 0.26, "isotope": "17O", "quadrupole_coupling_size_MHz": 1.94, "highest_NQR_line_MHz": 0.573}, "O15": {"Vzz_1e21_V_per_m2": 14.1, "asymmetry": 0.16, "isotope": "17O", "quadrupole_coupling_size_MHz": 8.7, "highest_NQR_line_MHz": 2.6}, "O16": {"Vzz_1e21_V_per_m2": 3.49, "asymmetry": 0.23, "isotope": "17O", "quadrupole_coupling_size_MHz": 2.16, "highest_NQR_line_MHz": 0.643}, "O17": {"Vzz_1e21_V_per_m2": 4.37, "asymmetry": 0.38, "isotope": "17O", "quadrupole_coupling_size_MHz": 2.71, "highest_NQR_line_MHz": 0.79}, "O18": {"Vzz_1e21_V_per_m2": -3.82, "asymmetry": 0.76, "isotope": "17O", "quadrupole_coupling_size_MHz": 2.36, "highest_NQR_line_MHz": 0.65}, "O19": {"Vzz_1e21_V_per_m2": 4.06, "asymmetry": 0.2, "isotope": "17O", "quadrupole_coupling_size_MHz": 2.51, "highest_NQR_line_MHz": 0.748}, "O20": {"Vzz_1e21_V_per_m2": 14.3, "asymmetry": 0.15, "isotope": "17O", "quadrupole_coupling_size_MHz": 8.85, "highest_NQR_line_MHz": 2.64}, "O21": {"Vzz_1e21_V_per_m2": 13.8, "asymmetry": 0.34, "isotope": "17O", "quadrupole_coupling_size_MHz": 8.51, "highest_NQR_line_MHz": 2.5}, "O22": {"Vzz_1e21_V_per_m2": 13.3, "asymmetry": 0.54, "isotope": "17O", "quadrupole_coupling_size_MHz": 8.22, "highest_NQR_line_MHz": 2.35}}}, "ground_state": {"method": "r²SCAN+U", "program": "dft", "energy_above_hull_meV_per_atom": 77, "magnetic_order": "ferromagnetic", "kind_of_order_is_decided_in_this_method": false}, "notes_on_the_results": {"notes": ["Where the asymmetry is near 1, Vzz's sign and axis say little.", "The remaining notes are on the crystal's structure and ground state.", "Another structure of this formula, one from the Materials Project in space group P1 too but with its atoms arranged differently, lies 8 meV per atom below the crystal.", "The magnetic order is undecided, since the lowest states are too close to rank with confidence.", "The electrons with a U may settle in several states, and this is the lowest that a search found in this cell."]}, "run_times": {"this_property": ["r²SCAN+U single point with electric field gradients (33 atoms, 96 k-points, spin-polarised): 2.5 min on 16 vCPUs (AMD EPYC)."]}}